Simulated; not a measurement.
{"step": "CNC(CH2)NC* → CH2CNC* + CN*", "face": "Rh(111)", "about": "Part of a network of reactions for the thermal atomic layer deposition of Rh on itself. The slab was cut from the crystal at rev-vdW-DF2's lattice (a = 3.811 Å), and is 6.6 Å thick, with its lowest 50% of atoms held. In rev-vdW-DF2's tests of this slab with Cl, CO and an adatom, a finer k-mesh than the energies' moved an energy of adsorption by up to 0.01 eV (0.6%), a wider cell (where the site was the same) by 0.04 eV (2.1%), and more held layers by 0.06 eV (3.0%), where the percentages are of those energies' mean size. The clean slab has no moment in rev-vdW-DF2, but r²SCAN+rVV10 has a magnetic state that is 3 meV an atom lower, which isn't used.", "method": "Plane-wave PAW DFT in our DFT code. rev-vdW-DF2 made the structures and vibrations, from starts that learned potentials proposed, and r²SCAN+rVV10, optB88-vdW and RPBE are single points on those structures. optB88-vdW is close kin to rev-vdW-DF2, so their agreement shows little, and RPBE has no dispersion, so it binds large fragments too weakly. A star marks what is adsorbed. Each fragment is alone in its cell on a clean face, where a film that grows is crowded and rough. Energies are electronic, with no zero-point energy unless they say so. The slab is Rh64, with its lowest 32 atoms held, in a cell of 1.01 nm² by 22.5 Å, with a dipole correction. Its k-mesh is 2×2 shifted for structures and 3×3 shifted for energies, which are extrapolated from a Gaussian smearing of 0.2 eV. Each energy had a search for lower electronic states. rev-vdW-DF2's also tested for a magnet, and the other methods have spin only where it found one. Wavenumbers are with the slab held still, so by the reduced mass the stretch of a bond to one of its atoms is too low, by up to about half where that atom is much the lighter. Reactants and products are each at their lowest found, and apart, from runs that aren't among those timed here. Atoms count as bonded within 1.22 times the sum of their covalent radii plus 0.1 Å, and hollows of different stacking aren't told apart.", "search": "The learned potential PET-MAD began 18 scans and 40 guesses with the bonds half made, and refined the lowest, which it also tried at 24 other places. Another learned potential climbed from 32 copies of the lowest tops. DFT tried 4 of the lowest paths, and a lower one may exist. Moves between sites and conformers are taken to be faster than the step. One calculator jumped between all these structures, which is the likely cause of any warning on its trajectory's energy.", "known_errors": ["Against 15 barriers of small molecules on Ru, Rh, Ir and NiAl, derived from measurements (three are those of functionals that match molecular beams, one of them RPBE), the mean absolute error was 0.41 eV (46% of the mean size) in rev-vdW-DF2, 0.50 (55%) in r²SCAN+rVV10, 0.35 (39%) in optB88-vdW and 0.16 (18%) in RPBE. On average rev-vdW-DF2 put the 7 from the gas 0.56 eV (77%) too low, the 5 splittings on the surface 0.29 eV (31%) too low and the 3 recombinations 0.28 eV (22%) too high. In rev-vdW-DF2, 29 differences between them of over 0.2 eV (0.87 on average) were 58% off, and 86% had the right sign. So rev-vdW-DF2 missed our pass mark (0.2 eV and 25%, with differences under 50% off and 85% right in sign). RPBE met it. Trends between faces are barely tested. No measured case had a halogen, a precursor or a large ligand, or was on Mo or a silicide.", "A random 162 steps were searched again on PET-MAD alone, about three times as hard and from another seed. In rev-vdW-DF2 its top was over 0.1 eV lower (about 14% of a typical barrier) in 24, and that much higher in 11. Only 10 of the lower ones were converged saddles that lead to the products, and those were at most 0.5 eV lower.", "As a test of the program alone, VASP made r²SCAN+rVV10 single points on the same structures for 1099 steps of smaller fragments without spin. Its barriers differed from our DFT code's by a mean 0.004 eV (0.6% of their mean size), and by at most 0.03."], "outcome": "The top is a saddle that was converged on DFT's forces, with a negative curvature along its mode. DFT relaxations from its two sides gave the structures before and after it. Those could stop at 0.05 eV/Å, so either may be a shelf and no true minimum.", "top_above_the_reactants_eV": {"rev-vdW-DF2": 1.26, "r²SCAN+rVV10": 1.08, "optB88-vdW": 1.32, "RPBE": 1.71, "range": "0.63 eV, 47% of their mean size (0.24 eV without RPBE)"}, "reaction_energy_eV": {"rev-vdW-DF2": 0.53, "r²SCAN+rVV10": 0.21, "optB88-vdW": 0.61, "RPBE": 0.96, "range": "0.75 eV, 130% of their mean size (0.40 eV without RPBE)", "signs": "agree"}, "rates": {"about": "By transition-state theory, at kT/h over the highest in free energy of the top and the two sides, with no tunnelling, diffusion or count of equivalent paths. Where two fragments meet, a constant is per site, and is to be multiplied by both coverages. The adsorbate's atoms vibrate harmonically on a rigid slab, with imaginary modes and those under 50 cm⁻¹ raised to that, which understates the entropy of what is loosely bound.", "°C": [200, 300, 400], "forward": {"rev-vdW-DF2_zero_point_change_to_the_top_eV": -0.09, "rev-vdW-DF2_prefactor_over_the_top_at_300_°C_per_s": "2.4e+12", "log10_rate_constant_per_s": {"rev-vdW-DF2": [-0.1, 2.1, 3.7], "r²SCAN+rVV10": [1.8, 3.7, 5.0], "optB88-vdW": [-0.8, 1.6, 3.2], "RPBE": [-4.9, -1.8, 0.3], "range": [6.7, 5.5, 4.7], "range_without_RPBE": [2.6, 2.1, 1.8]}}, "backward": {"rev-vdW-DF2_zero_point_change_to_the_top_eV": 0.0, "rev-vdW-DF2_prefactor_over_the_top_at_300_°C_per_s": "3.7e+12", "log10_rate_constant_per_s": {"rev-vdW-DF2": [4.7, 6.1, 7.1], "r²SCAN+rVV10": [3.3, 4.9, 6.1], "optB88-vdW": [5.0, 6.3, 7.2], "RPBE": [4.6, 6.0, 7.0], "range": [1.7, 1.4, 1.1], "range_without_RPBE": [1.7, 1.4, 1.1]}}}, "in_rev-vdW-DF2": {"apart": {"CNC(CH2)NC*": "C to 3 Rh (×2)", "CN*": "C to 3 Rh; N to 2 Rh", "CH2CNC*": "C to 3 Rh; N to 1 Rh; C to 2 Rh; C to 1 Rh"}, "along_the_path": {"before": {"eV_against_the_top_on_the_structures_mesh": -1.07, "parting_C3–N7_Å": 1.39, "bonded": "C to 3 Rh (×2); N to 1 Rh (×2); C to 1 Rh"}, "top": {"eV_against_the_top_on_the_structures_mesh": 0.0, "parting_C3–N7_Å": 1.88, "bonded": "C to 3 Rh; N to 1 Rh (×2); C to 2 Rh (×2); C to 1 Rh"}, "after": {"eV_against_the_top_on_the_structures_mesh": -0.58, "parting_C3–N7_Å": 3.22, "bonded": "C to 3 Rh (×2); N to 1 Rh (×2); C to 2 Rh; C to 1 Rh"}}, "at_the_top": {"bonds_to_the_slab_Å": {"C1–Rh(s)": [1.95, 2.0, 2.08], "N2–Rh(s)": [2.2], "C3–Rh(s)": [2.1, 2.44], "C4–Rh(s)": [2.15], "N7–Rh(s)": [2.42], "C8–Rh(s)": [1.93, 2.2]}, "own_bonds_Å": {"C1–N2": 1.34, "N2–C3": 1.38, "C3–C4": 1.45, "C4–H5": 1.09, "C4–H6": 1.1, "C3–N7": 1.88, "N7–C8": 1.22}, "bader_charge_e": -0.84, "bader_charges_e": {"C1": 0.2, "N2": -1.02, "C3": 0.41, "C4": -0.07, "H5": 0.07, "H6": 0.06, "N7": -1.05, "C8": 0.56}, "work_function_eV": {"clean": 5.43, "with_it": 5.46}, "d_band_centre_of_the_bonded_atoms_when_clean_eV": -1.77, "largest_move_of_a_slab_atom_Å": 0.17, "wavenumbers_cm-1": "384i 129 166 207 254 295 339 373 397 417 427 471 521 579 651 866 924 1030 1176 1227 1383 1704 2983 3073", "structure_Å": "C1 0.00 0.00 1.26; N2 -0.80 -0.71 2.06; C3 -0.93 -2.07 1.87; C4 -2.15 -2.79 2.21; H5 -1.99 -3.79 2.61; H6 -2.90 -2.19 2.74; N7 0.61 -2.96 2.46; C8 1.50 -3.00 1.63; Rh(s) 1.36 -0.66 0.03; Rh(s) -0.06 1.68 0.16; Rh(s) -1.53 -0.63 -0.01; Rh(s) -0.12 -2.97 0.15; Rh(s) -2.79 -3.01 0.17; Rh(s) 2.69 -3.01 0.12"}}, "run_times": ["a search for a fragment's poses with the learned potential PET-MAD (72 atoms): 648 s on 16 vCPUs (AMD EPYC).", "a search for a step's saddles with the learned potential PET-MAD (72 atoms): 422 s on 16 vCPUs (AMD EPYC).", "rev-vdW-DF2 search for a saddle and its ends in our DFT code, with the learned potential PET-MAD choosing the steps, 2 runs (72 atoms): 553 to 1,356 s each on 16 vCPUs (AMD EPYC, Intel Xeon).", "rev-vdW-DF2 relaxation of a slab in our DFT code (64 atoms): 27 s on 16 vCPUs (AMD EPYC).", "rev-vdW-DF2 single point on a slab in our DFT code, with a search for lower electronic states, 3 runs (64 to 72 atoms): 21 to 593 s each on 16 vCPUs (AMD EPYC, Intel Xeon).", "r²SCAN+rVV10 single point on a slab in our DFT code, with a search for lower electronic states, 2 runs (64 to 72 atoms): 103 to 337 s each on 16 vCPUs (AMD EPYC).", "optB88-vdW single point on a slab in our DFT code, with a search for lower electronic states, 2 runs (64 to 72 atoms): 43 to 79 s each on 16 vCPUs (AMD EPYC).", "RPBE single point on a slab in our DFT code, with a search for lower electronic states, 2 runs (64 to 72 atoms): 26 to 36 s each on 16 vCPUs (AMD EPYC).", "searches for saddles and their ends with a learned potential, and not DFT (72 atoms): 14 s on one shared H100.", "rev-vdW-DF2 force constants of an adsorbate by finite differences in our DFT code, 2 runs (72 atoms): 287 to 443 s each on 16 vCPUs (AMD EPYC)."]}